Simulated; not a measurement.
{"formula": "Rb2CO3", "space_group": "P2_1/c", "property": "relaxed structure and ground state", "method": {"name": "MS2", "program": "VASP 6.6.1", "in_general": "The crystal is relaxed with density functional theory in VASP, a plane-wave PAW code, using MS2, a meta-GGA functional, with spin. DFT starts from a learned potential's guess (PET-MAD or PET-OMat) where that lies near the starting structure, and from the starting structure too where the guess goes far. A few collinear magnetic orders are tried wherever a moment survives, and the relaxation keeps the starting symmetry unless such an order lowers it. All this is at 0 K, for perfectly ordered crystals, without zero-point energy, spin–orbit coupling, a Hubbard U or long-range dispersion forces. VASP gives the energies, forces and stresses, and our own optimiser moves the atoms and the cell, with the stress corrected for the finite cutoff. In our tests, runs on one structure settled in states up to 0.17 eV per atom apart, and volumes were up to 8% too small."}, "structure": {"cell": {"a": 5.852, "b": 9.98, "c": 7.516, "beta": 97.21}, "sites": [["Rb", "4e", 0.24, 0.2231, 0.4772], ["Rb", "4e", 0.2596, 0.5824, 0.3189], ["C", "4e", 0.2495, 0.5828, 0.7372], ["O", "4e", 0.0789, 0.6354, 0.8054], ["O", "4e", 0.2399, 0.0411, 0.1845], ["O", "4e", 0.4303, 0.6534, 0.7177]], "relaxed_in": "MS2", "starting_structure": "a measured one from the Crystallography Open Database", "before_relaxation": {"space_group": "P2_1/c", "cell": {"a": 5.875, "b": 10.129, "c": 7.307, "beta": 97.29}, "sites": [["Rb", "4e", 0.2386, 0.2344, 0.4765], ["Rb", "4e", 0.2568, 0.5824, 0.2965], ["C", "4e", 0.2623, 0.5824, 0.7557], ["O", "4e", 0.1015, 0.6343, 0.8344], ["O", "4e", 0.2449, 0.0373, 0.1994], ["O", "4e", 0.4406, 0.6501, 0.7333]]}}, "values": {"volume_Å3_per_atom": 18.14, "density_g_per_cm3": 3.52, "formation_energy_eV_per_atom": -1.764, "band_gap_eV": 3.81, "least_direct_gap_eV": 3.81, "magnetic_order": "none"}, "measured": ["Measured at an unlisted temperature: a = 5.875 Å, b = 10.129 Å, c = 7.307 Å and β = 97.29° (Chemistry - A European Journal 11, 1119, 2005; COD 1536449). The relaxed volume is 1.0% larger. In the measured cell, the relaxed fractional coordinates put every atom within 0.24 Å of its measured place."], "notes_on_the_results": {"notes": ["Relaxed Rb₂CO₃: space group P2_1/c, 24 atoms in the primitive cell, 18.14 Å³ per atom, 3.52 g/cm³", "Neighbours: Rb1 has 6 O at 2.77 to 3.00 Å [RbO₆ octahedron, angles 79 to 113°]. Rb2 has 8 O at 2.95 to 3.12 Å and 1 C at 3.15 Å [3 more C at 3.38 to 3.40 Å]. C has 3 O (1 at 1.29 and 2 at 1.30 Å) and 1 Rb at 3.15 Å. O1 has 1 C at 1.29 Å and 4 Rb (1 at 2.77, 1 at 3.00 and 2 at 3.01 Å). O2 has 1 C at 1.30 Å and 5 Rb at 2.82 to 3.03 Å. O3 has 1 C at 1.30 Å and 5 Rb at 2.85 to 3.12 Å. The shortest Rb–Rb distance is 3.68 Å.", "DFT ends in this structure both from the starting structure and from a learned potential's guess.", "Formation energy: −1.764 eV per atom, from bcc Rb (space group Im-3m), graphite (space group P6_3/mmc) and O₂ molecules.", "Magnetism: no moments survive from a start with parallel spins.", "Band gap (MS2): 3.81 eV, direct, at Γ."]}, "run_times": {"this_calculation": ["VASP, MS2 single point, 2 runs (24 atoms, 12 k-points, spin-polarised, light settings): 6.9 to 7.5 min each on 4 vCPUs (Intel Xeon).", "VASP, MS2 single point (24 atoms, 48 k-points): 24 min on 16 vCPUs (AMD EPYC).", "The learned potential PET-OMat, finite-difference Hessian to precondition DFT's relaxation, 2 runs (24 atoms): 10 to 11 s each on 4 vCPUs (Intel Xeon).", "VASP, MS2 relaxation, 2 runs (24 atoms): 8.9 min (12 k-points, 4 steps) and 77 min (8 k-points, 7 steps) on 16 vCPUs.", "VASP, MS2 single point with band energies (24 atoms, 24 k-points, bands at 101 k-points): 11 min on 16 vCPUs (Intel Xeon).", "Together these used 33 vCPU-hours."]}}